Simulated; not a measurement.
{"subject": "Diffusion of one Ag adatom at a B step (with a triangular microfacet) of Zr(0001)", "series": ["Adatoms at a B step (with a triangular microfacet) of Zr(0001), in which the adatom changes", "Ag adatoms at a B step (with a triangular microfacet) of metals' close-packed faces, in which the substrate's metal changes"], "substrate": "The cell has Zr₁₀₈ and one adatom, in 9.55 × 22.64 Å at 90°, and is 26.2 Å high. It was cut from the hcp crystal (a = 3.185 Å in PBEsol, and r²SCAN+rVV10's c/a of 1.589), with close-packed rows along x, and its lowest 54 atoms are held. The slab is the vicinal (1 0 -1 8) face, whose straight steps have no kinks and lie only four or five rows apart. The clean slab was relaxed in each semilocal method, also from one random shake, which found nothing lower by over 0.02 eV. No other reconstruction was tried, whatever the real face does.", "method": {"PBEsol": "Plane-wave PAW in the DFT code, with a cutoff of 420 eV (the middle of a smooth one), 3 × 2 k-points shifted off Γ, Gaussian smearing of 0.15 eV extrapolated to zero, and a dipole correction. Sites and saddles were run without spin, unless a test of each found a lower magnetic state. Each site and saddle is converged to 0.03 eV/Å on DFT's own forces, and each saddle's DFT curvature along its path is negative or nearly zero, unless a doubt says otherwise. Forces had an SCF tolerance of 1e-6 eV an atom, which is looser than the default. Each energy had the default, and the program's search for lower electronic states. In a magnetic slab that search keeps the order of the slab's moments.", "r²SCAN+rVV10": "Converged in the same way at its own lattice constant (+1.5%), with a cutoff of 450 eV. Its points began at PBEsol's, and it had no search of its own for other sites or paths.", "RPBE": "Converged in the same way at its own lattice constant (+2.4%), with a cutoff of 420 eV. Its points began at PBEsol's, and it had no search of its own for other sites or paths.", "search": "The learned potential PET-MAD-S v1.6.0 and then PET-OMAD-S v1.0.0, corrected to this case's 53 PBEsol points, proposed the structures. From 22 unlike places it found 8 sites and traced 6 paths between sites, and 3 exchanges with one surface atom, of which DFT followed the lowest if it came within about 0.6 eV of the hops. Every energy here is DFT's, but which sites a saddle joins, and the stability of each point in other directions, rest on that corrected potential.", "left_out": "The energies have no zero-point or thermal part, and no spin–orbit coupling. The cell is neutral, and the surface has no defects but those named."}, "known_errors": ["Against 5 measured barriers along steps, r²SCAN+rVV10's median error is 35% (0.27 eV), and against 10 measured Ehrlich–Schwoebel barriers it is 0.15 eV (120% of their mean size), with 0.68 eV the worst. PBEsol's are 39% and 136%, and RPBE's 30% and 98%. Always guessing the median measured value would err by 18% and 0.05 eV (44%), so both miss our marks. It was noticed afterwards that one measured descent probably counts from a trap at the step's brink. Counted so, r²SCAN+rVV10's median error falls to 0.10 eV (85%), which still misses. Real steps have kinks, at which descent can be easier. On flat faces, mostly of metals, r²SCAN+rVV10's barriers have a median error of 26% against 87 measurements, which misses our mark of 20%.", "Against 26 measured adsorption energies of metal atoms, nearly all on metals, r²SCAN+rVV10's median error is 26% (0.53 eV; always guessing the measured median gives 15%), and it binds too strongly in 21. That misses our mark of 10%.", "A harder search from other starts, begun on another potential, was made for 7 random cases of this sort (1 slower one had not ended, and may do worse). It changed none of 27 barriers by over 0.03 eV, and 1 more had a value in only one of the searches. Rearranged structures are only met by chance, and it met one over 0.1 eV below the usual search's lowest in none of those cases.", "In 4 random cases at steps, one more layer with a finer k-mesh and more vacuum changed barriers by a mean of 0.02 eV (4% of their mean size) and at most 0.05 eV, and adsorption energies by a mean of 0.01 eV (1% or less of their mean size) and at most 0.01 eV. It changed one case's Ehrlich–Schwoebel barriers by more, from +0.09 to -0.06 eV by a hop, and from -0.07 to -0.16 by exchange. Wider terraces weren't tried. "], "meanings": "An adsorption energy is from the clean slab and the free atom, and is negative where the atom binds. The terrace's hop runs along the step, between the first and second rows behind the edge's own. A barrier for descending counts from the lowest site at the brink, or from the terrace's if the brink has none. An Ehrlich–Schwoebel barrier is the descent's saddle less that of the terrace's hop. In an exchange the adatom takes the place of an atom of the edge, and pushes it out to the step's foot. Exchange on the terrace and along the foot isn't covered, though on some (100) faces it is the terrace's easier move.", "doubts": ["Some of these results are doubtful; see the notes after them."], "energies_eV": {"barrier for hopping on the terrace": {"PBEsol": 0.04, "r²SCAN+rVV10": 0.085, "RPBE": 0.056}, "barrier for hopping along the step's foot": {"PBEsol": 0.26, "r²SCAN+rVV10": 0.318, "RPBE": 0.282}, "barrier for descending by a hop": {"PBEsol": 0.669, "r²SCAN+rVV10": 0.678, "RPBE": 0.514}, "Ehrlich–Schwoebel barrier, by a hop": {"PBEsol": 0.707, "r²SCAN+rVV10": 0.605, "RPBE": 0.512}, "barrier for descending by exchange": {"PBEsol": 0.368, "r²SCAN+rVV10": 0.455, "RPBE": 0.497}, "Ehrlich–Schwoebel barrier, by exchange": {"PBEsol": 0.406, "r²SCAN+rVV10": 0.382, "RPBE": 0.495}, "energy at the step's foot, from the terrace": {"PBEsol": -0.324, "r²SCAN+rVV10": -0.363, "RPBE": -0.205}, "adsorption energy at the step's foot": {"PBEsol": -3.549, "r²SCAN+rVV10": -3.528, "RPBE": -2.692}}, "agreement_between_methods": ["The barrier for hopping along the step's foot spans 0.058 eV among these 3 methods, or 20% of their mean size.", "The adsorption energy at the step's foot spans 0.857 eV among these 3 methods, or 26% of their mean size.", "Of descent by a hop and descent by exchange, descent by exchange is lower in PBEsol and r²SCAN+rVV10, while the two lie within 0.02 eV in RPBE.", "They agree on the sign of each energy that more than one of them gives."], "rates_per_second": {"about": "At 25, 100, 250 and 400 °C, for crossing one copy of that saddle from the site that its barrier counts from, by transition-state theory with no tunnelling or recrossing. Every method takes PBEsol's prefactors, which treat the adatom alone, on a held slab, as a quantum harmonic oscillator. The prefactors haven't been checked against measurements, and an error of 0.1 eV in a barrier changes a rate 49-fold at 25 °C and 5.6-fold at 400 °C.", "hopping on the terrace": {"prefactor": "1.3e12, 1.3e12, 1.3e12, 1.3e12 (from vibrations of 1.7, 1.9 and 3.4 THz at the site, and 2.3 and 3.5 THz across the saddle)", "note": "The barrier is under 3 kT from 25 °C in PBEsol and RPBE, and from 100 °C in r²SCAN+rVV10. The motion is then no longer by separate hops, and the rate is only a scale.", "PBEsol": "2.7e11, 3.7e11, 5.4e11, 6.5e11", "r²SCAN+rVV10": "4.8e10, 9.2e10, 2.0e11, 3.0e11", "RPBE": "1.5e11, 2.3e11, 3.8e11, 5.0e11", "fastest_over_slowest": "5.8, 4.1, 2.7, 2.2"}, "hopping along the step's foot": {"prefactor": "1.2e12, 1.2e12, 1.2e12, 1.2e12 (from vibrations of 1.9, 2.2 and 3.1 THz at the site, and 3.0 and 3.6 THz across the saddle)", "PBEsol": "4.8e7, 3.7e8, 3.8e9, 1.4e10", "r²SCAN+rVV10": "5.1e6, 6.1e7, 1.0e9, 5.0e9", "RPBE": "2.1e7, 1.9e8, 2.3e9, 9.3e9", "fastest_over_slowest": "9.6, 6.1, 3.6, 2.7"}, "descending by a hop": {"prefactor": "1.5e12, 1.5e12, 1.5e12, 1.5e12 (from vibrations of 1.7, 1.7 and 3.5 THz at the site, and 2.0 and 3.3 THz across the saddle)", "PBEsol": "7.3e0, 1.4e3, 5.3e5, 1.4e7", "r²SCAN+rVV10": "5.1e0, 1.0e3, 4.3e5, 1.2e7", "RPBE": "3.0e3, 1.7e5, 1.7e7, 2.1e8", "fastest_over_slowest": "5.9e2, 1.6e2, 38, 17"}, "descending by exchange": {"prefactor": "1.3e12, 1.3e12, 1.3e12, 1.3e12 (assumed to be that for hopping on the terrace, so these rates may be tenfold off or more)", "PBEsol": "7.8e5, 1.4e7, 3.7e8, 2.3e9", "r²SCAN+rVV10": "2.6e4, 9.3e5, 5.4e7, 5.1e8", "RPBE": "5.2e3, 2.5e5, 2.1e7, 2.5e8", "fastest_over_slowest": "1.5e2, 55, 17, 9.2"}}, "sites_and_saddles_in_PBEsol": {"terrace site": {"nearest_neighbours_A": "1 Zr at 2.83, 2 Zr at 2.85", "distance_beyond_the_edge's_row_A": -3.69, "height_over_the_edge's_row_A": 2.21, "most_displaced_atom_of_the_slab": "Zr, by 0.06 Å", "adatom's_Hirshfeld_moment_muB": 0.0, "change_in_the_work_function_eV": -0.03, "atoms_around_the_adatom_A": "Ag 0.00 0.00 0.00; Zr 0.00 -1.39 -2.46; Zr -1.62 1.47 -1.82; Zr 1.62 1.48 -1.83; Zr 3.16 -1.36 -2.37; Zr -3.17 -1.36 -2.37"}, "saddle on the terrace": {"energy_over_the_terrace_site_eV": 0.04, "nearest_neighbours_A": "2 Zr at 2.77, 1 Zr at 3.20", "distance_beyond_the_edge's_row_A": -4.13, "height_over_the_edge's_row_A": 2.18, "most_displaced_atom_of_the_slab": "Zr, by 0.17 Å", "adatom's_Hirshfeld_moment_muB": 0.0, "change_in_the_work_function_eV": -0.03, "adatom's_rough_share_of_the_motion_along_the_path": 0.95, "atoms_around_the_adatom_A": "Ag 0.00 0.00 0.00; Zr -0.75 2.00 -1.77; Zr 0.99 -0.99 -2.39; Zr -2.15 -0.89 -2.20; Zr 2.44 1.80 -1.60; Zr -0.65 0.43 -4.50"}, "site at the brink": {"energy_over_the_terrace_site_eV": 0.078, "nearest_neighbours_A": "1 Zr at 2.84, 2 Zr at 2.85", "distance_beyond_the_edge's_row_A": -1.71, "height_over_the_edge's_row_A": 2.24, "most_displaced_atom_of_the_slab": "Zr, by 0.06 Å", "adatom's_Hirshfeld_moment_muB": 0.0, "change_in_the_work_function_eV": 0.0, "atoms_around_the_adatom_A": "Ag 0.00 0.00 0.00; Zr 0.00 2.20 -1.79; Zr -1.61 -0.47 -2.30; Zr 1.61 -0.47 -2.30; Zr -3.17 2.16 -1.78; Zr 3.18 2.16 -1.78"}, "saddle of the descent by a hop": {"energy_over_the_terrace_site_eV": 0.747, "nearest_neighbours_A": "2 Zr at 2.81", "distance_beyond_the_edge's_row_A": 1.31, "height_over_the_edge's_row_A": 1.91, "most_displaced_atom_of_the_slab": "Zr, by 0.07 Å", "adatom's_Hirshfeld_moment_muB": 0.0, "change_in_the_work_function_eV": 0.09, "adatom's_rough_share_of_the_motion_along_the_path": 0.96, "atoms_around_the_adatom_A": "Ag 0.00 0.00 0.00; Zr -1.57 -0.83 -2.18; Zr 1.56 -0.83 -2.18; Zr -0.01 -3.51 -2.61; Zr 0.00 0.41 -4.37; Zr 1.58 3.01 -3.56; Zr -1.58 3.01 -3.56"}, "saddle of the descent by exchange": {"energy_over_the_terrace_site_eV": 0.447, "nearest_neighbours_A": "1 Zr at 2.74, 1 Zr at 2.87, 1 Zr at 2.89", "distance_beyond_the_edge's_row_A": -1.11, "height_over_the_edge's_row_A": 1.68, "most_displaced_atom_of_the_slab": "Zr, by 0.96 Å, with its neighbours 1 Ag at 2.74, 1 Zr at 2.87, 1 Zr at 2.88, 1 Zr at 3.00, 1 Zr at 3.01, 1 Zr at 3.31 Å", "adatom's_Hirshfeld_moment_muB": 0.0, "change_in_the_work_function_eV": 0.06, "adatom's_rough_share_of_the_motion_along_the_path": 0.32, "atoms_around_the_adatom_A": "Ag 0.00 0.00 0.00; Zr -0.08 2.41 -1.31; Zr 1.59 -1.43 -1.91; Zr -1.68 -1.39 -1.89; Zr 2.72 1.29 -1.42; Zr -2.88 1.32 -1.41; Zr -0.05 0.20 -3.79"}, "site at the step's foot": {"energy_over_the_terrace_site_eV": -0.324, "nearest_neighbours_A": "3 Zr at 2.91, 2 Zr at 3.08", "distance_beyond_the_edge's_row_A": 2.61, "height_over_the_edge's_row_A": -0.11, "most_displaced_atom_of_the_slab": "Zr, by 0.09 Å", "adatom's_Hirshfeld_moment_muB": 0.0, "change_in_the_work_function_eV": 0.05, "atoms_around_the_adatom_A": "Ag 0.00 0.00 0.00; Zr -1.64 1.38 -1.97; Zr 1.64 1.37 -1.97; Zr 0.00 -1.33 -2.59; Zr -1.59 -2.60 -0.43; Zr 1.59 -2.60 -0.43"}, "saddle along the step's foot": {"energy_over_the_terrace_site_eV": -0.063, "nearest_neighbours_A": "1 Zr at 2.71, 1 Zr at 2.78, 2 Zr at 3.01", "distance_beyond_the_edge's_row_A": 2.43, "height_over_the_edge's_row_A": -0.26, "most_displaced_atom_of_the_slab": "Zr, by 0.45 Å", "adatom's_Hirshfeld_moment_muB": 0.0, "change_in_the_work_function_eV": 0.02, "adatom's_rough_share_of_the_motion_along_the_path": 0.88, "atoms_around_the_adatom_A": "Ag 0.00 0.00 0.00; Zr 0.00 1.79 -2.03; Zr 0.00 -2.77 -0.16; Zr 1.57 -1.17 -2.29; Zr -1.57 -1.17 -2.28; Zr -3.16 1.45 -1.64; Zr 3.16 1.45 -1.64; Zr 3.20 -2.51 -0.24; Zr -3.21 -2.51 -0.24"}}, "clean_surface": {"work_function_eV": {"PBEsol": 3.9, "r²SCAN+rVV10": 3.82, "RPBE": 3.65}, "largest_Hirshfeld_moment_of_an_atom_muB": {"PBEsol": 0.0, "r²SCAN+rVV10": 0.97, "RPBE": 0.48}}, "free_atom": {"moment_muB": {"PBEsol": 1.0, "r²SCAN+rVV10": 1.0, "RPBE": 1.0}}, "notes_on_the_results": {"doubts": ["For the terrace site, saddle on the terrace, site at the brink, saddle of the descent by a hop, site at the step's foot, saddle along the step's foot and clean slab, the program warned in RPBE that it couldn't confirm the electronic state as the lowest.", "The clean slab is magnetic in r²SCAN+rVV10 (up to 0.97 μB on an atom) and RPBE (up to 0.48 μB on an atom), but not in PBEsol. That magnetism may be an error of the functional, which its values then carry."]}, "run_times": ["r²SCAN+rVV10 relaxation of a bulk metal in the DFT code (2 atoms): 15 s on 8 vCPUs (AMD EPYC).", "r²SCAN+rVV10 relaxation of a clean slab (108 atoms): 308 s on one H100.", "PBEsol relaxation of a bulk metal in the DFT code (2 atoms): 10 s on 8 vCPUs (AMD EPYC).", "PBEsol relaxation of a clean slab, 2 runs (108 atoms): 24 to 37 s each on one H100.", "search for sites and paths on the learned potential PET-MAD-S v1.6.0 (109 atoms): 889 s on 8 vCPUs (Intel Xeon).", "PBEsol single points that steer the search in the DFT code, 9 runs (109 atoms): 14 to 29 s each on one H100.", "search for sites and paths on the learned potential PET-OMAD-S v1.0.0, corrected to the DFT points so far (109 atoms): 551 s on 16 vCPUs (AMD EPYC).", "search for sites and paths on the learned potential PET-OMAD-S v1.0.0, corrected to the DFT points so far, 3 runs (109 atoms): 241 to 374 s each on 8 vCPUs (AMD EPYC, Intel Xeon).", "PBEsol points that settle a minimum, and its search for lower states, in the DFT code, 5 runs (109 atoms): 40 to 60 s each on one H100.", "PBEsol points that settle a saddle, and its search for lower states, in the DFT code, 4 runs (109 atoms): 47 to 63 s each on one H100.", "PBEsol single point of a clean slab, with the search for lower states, in the DFT code (108 atoms): 32 s on one H100.", "PBEsol states of a free atom in the DFT code (1 atoms): 9 s on 8 vCPUs (AMD EPYC).", "PBEsol single points for the adatom's vibrations in the DFT code, 6 runs (109 atoms): 24 to 43 s each on one H100.", "r²SCAN+rVV10 single point of a clean slab, with the search for lower states, in the DFT code (108 atoms): 64 s on one H100.", "r²SCAN+rVV10 states of a free atom in the DFT code (1 atoms): 28 s on 8 vCPUs (AMD EPYC).", "r²SCAN+rVV10 points that settle a minimum, and its search for lower states, in the DFT code, 3 runs (109 atoms): 89 to 113 s each on one H100.", "r²SCAN+rVV10 points that settle a saddle, and its search for lower states, in the DFT code, 4 runs (109 atoms): 102 to 123 s each on one H100.", "RPBE relaxation of a bulk metal in the DFT code (2 atoms): 9 s on 8 vCPUs (AMD EPYC).", "RPBE relaxation of a clean slab, 2 runs (108 atoms): 90 to 130 s each on one H100.", "RPBE single point of a clean slab, with the search for lower states, in the DFT code (108 atoms): 110 s on one H100.", "RPBE states of a free atom in the DFT code (1 atoms): 10 s on 8 vCPUs (AMD EPYC).", "RPBE points that settle a minimum, and its search for lower states, in the DFT code, 3 runs (109 atoms): 100 to 115 s each on one H100.", "RPBE points that settle a saddle, and its search for lower states, in the DFT code, 4 runs (109 atoms): 101 to 136 s each on one H100."]}